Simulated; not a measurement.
{"material": "amorphous C₆₆H₃₄ at 2.279 g/cm³", "family": "covalent amorphous films", "design": {"base": "C", "second": "H", "second_percent": 34, "third": null, "third_percent": 0, "fourth": null, "fourth_percent": 0, "packing": 85}, "nominal_atomic_percent": {"C": 66.0, "H": 34.0}, "method": "One cell of this glass, which learned potentials quenched from the melt and DFT then relaxed. One cell's values scatter about the glass's. Springs hindered gas molecules from forming while it was hot, and where there is Si they also hinder any O from bonding to C or H. The density is an input. So fast a quench leaves far more dangling bonds than a real film has, and the composition may really crystallise or unmix. VASP then calculated the cells in r²SCAN+rVV10 at one k-point, without spin. A cell counts as relaxed if no force is over 0.15 eV/Å. A learned potential proposes how the ions follow a strain or a field, and directions in which it slides are pinned. That can leave one cell's modulus a fifth too high. The moduli are Voigt's averages, an upper bound. Neighbours are counted within 0.4 Å of the sum of their covalent radii but not across four-membered rings, and their means are over the atoms other than hydrogen. The mean bond length averages each kind of bond's median, and leaves out bonds to hydrogen. The formation energy is from the elements' crystals and molecules, whose runs had their own cutoff and k-meshes, with no correction. The electrons' responses are plain r²SCAN's. The spectrum is of independent electrons on a finer mesh, with the empty bands raised by HSE06's shift. The index is at 633 nm, from ε∞ in a finite field, with that spectrum's dispersion. A defect's absorption can pull a cell's index below √ε∞.", "check_against_measurements": {"summary": "Against measurements on deposited films, at their measured densities, this method's mean error, and its root-mean-square error in a change, were: Young's modulus 15% high and 31% (9 cases, and 4 with no value); index 31% high and 76% (10 cases, and 7 with no value); dielectric constant κ 4% low and 23% (13 cases, and 1 with no value). Over amorphous materials of all sorts, they were 1% high and 2% for 50 bond lengths, and 1% high and 13% for 53 coordination numbers. The index did no better than predicting no change. No formation energy or thermal conductivity was compared.", "properties": {"Young's modulus": {"bar": "missed, with an error in a change of 31%, against a bar of 22% and 143% for predicting no change", "least_change_taken_as_resolved": "37%"}, "dielectric constant κ": {"bar": "missed, with an error in a change of 23%, against a bar of 15% and 40% for predicting no change", "least_change_taken_as_resolved": "27%"}, "mean bond length": {"bar": "missed, with an error in a change of 2.7% among films, against a bar of 2% and 22% for predicting no change", "least_change_taken_as_resolved": "4%"}, "mean coordination number": {"bar": "missed, with an error in a change of 13% (15% among films), against a bar of 10% and 69% for predicting no change", "least_change_taken_as_resolved": "17%"}}, "failed": {"refractive index": "an error in a change of 76%, against a bar of 3.5% and 18% for predicting no change"}}, "atoms_in_the_cell": {"C": 86, "H": 44}, "density_g_per_cm3": 2.279, "youngs_modulus_gpa": 297.647, "mean_coordination": 3.419, "mean_bond_length_angstrom": 1.478, "formation_energy_ev_per_atom": 0.268, "pressure_gpa": 12.308, "bulk_modulus_gpa": 203.501, "shear_modulus_gpa": 118.469, "failures": [], "structure_from_the_learned_potential": {"cubic_cell_side_angstrom": 9.225, "positions_angstrom": {"C": [[8.607, 4.756, 7.108], [5.001, 6.012, 3.088], [5.975, 8.602, 6.811], [6.909, 4.852, 4.577], [2.704, 2.247, 7.935], [4.526, 6.73, 6.173], [5.839, 0.249, 4.308], [6.906, 6.103, 8.621], [5.512, 7.33, 1.053], [5.714, 0.342, 7.974], [6.878, 6.335, 4.532], [6.084, 8.352, 3.265], [7.601, 1.904, 3.401], [3.907, 3.87, 2.534], [5.387, 6.059, 1.779], [4.661, 8.034, 6.431], [1.81, 7.73, 0.643], [8.316, 5.954, 7.979], [7.558, 3.716, 7.35], [0.274, 7.295, 2.526], [1.868, 1.888, 1.035], [2.016, 4.111, 6.46], [0.545, 1.45, 1.285], [5.873, 6.932, 3.836], [3.056, 3.218, 6.943], [0.286, 4.533, 0.399], [0.554, 1.548, 5.51], [5.403, 4.955, 0.934], [8.722, 0.345, 7.452], [7.447, 2.192, 1.904], [5.992, 2.618, 8.873], [8.26, 4.333, 4.04], [3.277, 5.046, 4.583], [0.77, 4.079, 7.347], [0.641, 5.903, 2.808], [4.688, 3.842, 1.328], [8.716, 2.433, 5.59], [1.888, 0.398, 3.832], [0.996, 3.776, 8.648], [0.067, 0.173, 1.465], [4.377, 3.257, 6.347], [2.103, 2.921, 9.182], [0.363, 0.386, 6.304], [4.19, 7.214, 0.261], [0.764, 8.153, 1.596], [8.728, 2.54, 1.242], [2.164, 4.071, 4.846], [4.444, 1.5, 1.212], [8.893, 7.374, 5.83], [4.071, 4.976, 3.471], [7.906, 1.416, 7.749], [7.461, 8.378, 2.698], [6.711, 1.316, 8.694], [5.166, 8.496, 2.049], [5.411, 0.59, 1.446], [7.71, 8.198, 0.109], [8.483, 8.311, 8.093], [6.209, 4.974, 8.984], [3.106, 7.361, 1.303], [2.03, 8.672, 8.739], [2.39, 5.611, 6.731], [7.813, 9.07, 1.354], [0.63, 8.439, 5.579], [6.709, 7.277, 0.139], [1.541, 1.615, 4.432], [3.64, 9.041, 6.093], [3.279, 6.137, 5.614], [4.954, 2.675, 0.586], [6.149, 1.676, 3.884], [3.071, 2.794, 2.879], [3.06, 1.565, 1.892], [1.39, 8.478, 4.416], [8.408, 7.694, 3.359], [2.262, 2.785, 4.053], [6.56, 0.138, 5.62], [8.251, 2.91, 4.303], [8.126, 7.078, 4.701], [7.966, 2.493, 6.844], [3.654, 8.292, 2.4], [8.616, 7.211, 7.276], [8.936, 5.697, 0.091], [6.588, 3.769, 8.367], [0.11, 3.874, 1.707], [6.845, 0.981, 1.081], [3.02, 0.387, 2.852], [8.693, 4.859, 2.667]], "H": [[6.8, 3.061, 1.831], [5.479, 2.066, 3.132], [3.536, 1.621, 8.195], [4.026, 0.825, 6.038], [3.251, 8.802, 5.127], [4.843, 4.24, 6.411], [1.496, 5.56, 2.237], [8.607, 6.327, 0.884], [6.61, 1.157, 5.965], [6.611, 7.773, 7.071], [2.925, 0.031, 8.889], [4.789, 0.211, 4.506], [1.672, 7.553, 3.967], [1.478, 6.204, 6.776], [5.06, 2.561, 6.81], [1.44, 6.794, 0.205], [6.118, 4.428, 3.971], [1.895, 1.624, 7.542], [2.78, 9.069, 6.733], [1.21, 0.124, 8.62], [5.329, 6.072, 6.475], [1.065, 3.62, 2.163], [2.132, 8.097, 7.829], [3.643, 7.704, 3.318], [8.468, 2.683, 0.193], [6.779, 4.446, 5.585], [2.847, 5.684, 7.713], [7.824, 5.337, 2.209], [8.972, 4.758, 4.728], [7.584, 9.087, 5.439], [3.81, 0.743, 3.52], [2.741, 6.976, 5.181], [8.156, 0.977, 3.549], [1.234, 4.532, 4.53], [2.854, 3.62, 0.333], [4.115, 7.965, 8.728], [0.948, 5.904, 3.849], [8.593, 5.126, 6.103], [4.964, 1.005, 7.576], [2.967, 6.392, 1.774], [5.202, 9.033, 8.741], [5.967, 2.292, 4.756], [4.127, 6.264, 8.968], [4.328, 3.031, 5.278]]}}, "structure_relaxed_by_dft": {"cubic_cell_side_angstrom": 9.225, "positions_angstrom": {"C": [[8.594, 4.749, 7.12], [4.984, 5.999, 3.079], [5.949, 8.6, 6.815], [6.877, 4.809, 4.595], [2.681, 2.19, 7.908], [4.479, 6.78, 6.115], [5.869, 0.227, 4.31], [6.871, 6.115, 8.58], [5.51, 7.34, 1.045], [5.705, 0.399, 7.937], [6.87, 6.292, 4.534], [6.093, 8.317, 3.266], [7.648, 1.874, 3.412], [3.872, 3.887, 2.501], [5.374, 6.058, 1.759], [4.62, 8.082, 6.395], [1.821, 7.71, 0.628], [8.307, 5.946, 7.98], [7.568, 3.706, 7.393], [0.291, 7.278, 2.517], [1.889, 1.888, 1.023], [2.028, 4.132, 6.543], [0.556, 1.438, 1.266], [5.877, 6.905, 3.836], [3.04, 3.219, 6.961], [0.258, 4.511, 0.401], [0.526, 1.496, 5.486], [5.38, 4.963, 0.92], [8.711, 0.329, 7.442], [7.465, 2.169, 1.918], [5.996, 2.613, 8.903], [8.235, 4.332, 4.045], [3.237, 5.036, 4.567], [0.762, 4.05, 7.362], [0.646, 5.872, 2.776], [4.676, 3.845, 1.319], [8.732, 2.429, 5.607], [1.848, 0.386, 3.793], [0.982, 3.752, 8.656], [0.081, 0.171, 1.463], [4.392, 3.419, 6.477], [2.115, 2.918, 9.172], [0.345, 0.34, 6.273], [4.204, 7.244, 0.241], [0.777, 8.135, 1.584], [8.734, 2.525, 1.239], [2.153, 4.068, 4.813], [4.455, 1.49, 1.236], [8.902, 7.331, 5.823], [4.045, 4.979, 3.435], [7.924, 1.408, 7.75], [7.471, 8.338, 2.691], [6.726, 1.311, 8.712], [5.172, 8.487, 2.062], [5.419, 0.584, 1.465], [7.737, 8.17, 0.119], [8.5, 8.296, 8.086], [6.184, 4.987, 8.959], [3.12, 7.353, 1.288], [2.053, 8.651, 8.722], [2.414, 5.607, 6.763], [7.834, 9.054, 1.359], [0.635, 8.391, 5.569], [6.708, 7.284, 0.124], [1.466, 1.612, 4.378], [3.624, 9.126, 6.079], [3.234, 6.144, 5.596], [4.955, 2.67, 0.595], [6.189, 1.678, 3.916], [3.048, 2.792, 2.864], [3.079, 1.555, 1.899], [1.377, 8.461, 4.378], [8.416, 7.665, 3.359], [2.204, 2.8, 4.007], [6.589, 0.084, 5.623], [8.342, 2.908, 4.29], [8.128, 7.023, 4.697], [7.992, 2.504, 6.859], [3.66, 8.278, 2.406], [8.65, 7.195, 7.279], [8.902, 5.673, 0.1], [6.588, 3.767, 8.39], [0.104, 3.851, 1.715], [6.865, 0.968, 1.079], [3.011, 0.375, 2.846], [8.677, 4.84, 2.663]], "H": [[6.82, 3.045, 1.866], [5.513, 2.096, 3.182], [3.517, 1.564, 8.167], [4.055, 0.893, 5.97], [3.159, 8.877, 5.149], [4.844, 4.345, 6.841], [1.468, 5.541, 2.149], [8.559, 6.298, 0.888], [6.73, 1.098, 5.955], [6.538, 7.748, 7.112], [2.915, 0.054, 8.912], [4.815, 0.186, 4.495], [1.711, 7.539, 3.945], [1.517, 6.211, 6.901], [5.072, 2.611, 6.714], [1.439, 6.776, 0.192], [6.083, 4.383, 3.989], [1.852, 1.586, 7.549], [2.815, 9.217, 6.784], [1.219, 0.077, 8.55], [5.295, 6.129, 6.404], [1.073, 3.617, 2.153], [2.224, 8.068, 7.822], [3.64, 7.689, 3.327], [8.472, 2.663, 0.191], [6.735, 4.397, 5.601], [2.956, 5.66, 7.708], [7.812, 5.304, 2.184], [8.94, 4.813, 4.719], [7.581, 8.955, 5.43], [3.772, 0.733, 3.551], [2.64, 6.961, 5.191], [8.193, 0.945, 3.569], [1.163, 4.513, 4.732], [2.883, 3.616, 0.296], [4.136, 8.026, 8.734], [1.016, 5.837, 3.796], [8.56, 5.08, 6.097], [5.07, 1.123, 7.443], [3.0, 6.369, 1.74], [5.076, 9.191, 8.687], [6.012, 2.265, 4.816], [4.147, 6.322, 8.9], [4.358, 3.571, 5.376]]}}, "run_times": ["melt and quenches on learned NEPs in LAMMPS, and an anneal on PET-MAD-S 1.6, 6 runs (129 to 130 atoms): 5,615 to 5,937 s each on 4 vCPUs (Intel Xeon).", "r²SCAN+rVV10 relaxation in VASP, 6 runs (129 to 130 atoms): 371 to 886 s each on 16 vCPUs (AMD EPYC, Intel Xeon).", "a step, with no result, 4 runs: 55 to 5,319 s each on 16 vCPUs (AMD EPYC, Intel Xeon).", "r²SCAN+rVV10 elastic constants in VASP, 6 runs (129 to 130 atoms): 649 to 968 s each on 16 vCPUs (AMD EPYC).", "HSE06 levels in VASP, 4 runs (129 to 130 atoms): 73 to 115 s each on 16 vCPUs (AMD EPYC, Intel Xeon).", "r²SCAN optical spectrum in VASP, 4 runs (129 to 130 atoms): 179 to 410 s each on 16 vCPUs (AMD EPYC, Intel Xeon)."]}